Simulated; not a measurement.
{"formula": "Zr2Fe7", "space_group": "C2/m", "property": "magnetic moments under pressure", "method": {"name": "r²SCAN, from cells of slightly less and more volume with the shape and atoms relaxed, at 0 K", "program": "dft", "known_error": "In our tests of r²SCAN on three strongly magnetic metals, the net moment's fall with pressure was within 12% of the measured one in two of them, but three times too small in YFe₂, and in 29 crystals whose d ln m/d ln V was 1 or more, another meta-GGA found no magnetic order in half, and typically differed by a factor of two in the rest."}, "notes": ["The remaining notes are on the crystal's structure and ground state.", "r²SCAN puts the magnetic metals Cr, Fe and Co too low in energy beside many of their compounds, so one that has been made can seem unstable, most of all where that element is among its competing phases.", "r²SCAN can give a metal moments that are too large, or that the real one lacks, and can choose the wrong order."], "structure": {"cell": {"a": 4.852, "b": 8.47, "c": 6.359, "beta": 105.22}, "sites": [["Zr", "4i", 0.4095, 0, 0.7403], ["Fe", "2a", 0, 0, 0], ["Fe", "4e", 0.25, 0.25, 0], ["Fe", "8j", 0.1186, 0.1666, 0.345]], "relaxed_in": "r²SCAN", "starting_structure": "a calculated one, made by putting other elements into a structure from the Materials Project or the Crystallography Open Database and relaxing it with the learned potential PET-OMat"}, "values": {"log_moment_slope_with_log_volume": 0.93, "hydrostatic_bulk_modulus_GPa": 142}, "ground_state": {"method": "r²SCAN", "program": "dft", "energy_above_hull_meV_per_atom": 29, "magnetic_order": "ferrimagnetic"}, "notes_on_the_results": {"notes": ["With 2% less and more volume (steps of 0.02 in ln V), and the shape and atoms relaxed, in the same magnetic order, the pressure changes by +2.99 and −2.71 GPa, which is a bulk modulus of 142 GPa. Each 1% of volume changes a by 0.30%, b by 0.32% and c by 0.39%, and the angles too.", "The integral of the spin density's size, which is 2.40 μB per atom, changes by −1.87% when squeezed and by +1.85% when stretched, so d ln m/d ln V is 0.93. The net moment changes by −0.199 and +0.203 μB per formula unit."]}, "run_times": {"this_property": ["r²SCAN relaxation in a fixed cell, 7 runs (9 atoms, 700 k-points, spin-polarised): from 20 s (2 steps) to 86 s (3 steps) on 16 vCPUs, summing to 5.1 min."]}}